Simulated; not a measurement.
{"formula": "Rh4Ga3Sn", "space_group": "I4/mmm", "property": "relaxed structure and formation energy", "method": {"name": "r²SCAN", "program": "dft", "known_error": "On alloys and other crystals with few anions or none in our tests, it missed measured formation enthalpies by 0.05 eV per atom and volumes by 1.5% on average. Its competing phases and elements may have used any of our builds. Put on one zero, their energies agreed within 0.13 meV per atom in nine of ten, but about one magnetic run in fifty ended in another state."}, "notes": ["A learned potential took the relaxation's first steps, and DFT finished it. No distortion of lower symmetry was looked for, except any that an order of spins or orbitals brings, so the crystal may be unstable against one.", "The values with spin–orbit coupling rest on a further run, with no atom moved. All the others leave it out.", "The hull is built from a list of measured and predicted phases of these elements, in the same method. Most of those were relaxed by a learned potential and then loosely by DFT, which in a few left the potential's cell as it was.", "In our tests the cohesive energies of 22 transition metals missed by 0.4 eV per atom on average, and a compound carries its elements' errors in proportion.", "The states at the Fermi level are averaged over about 0.1 eV.", "A label such as Ga1 counts that element's sites, in the structure's order.", "The formation energy is relative to fcc Rh, α-Ga and grey Sn.", "Our list of phases has no other structure of this formula, so none was compared.", "r²SCAN puts grey tin, the reference for Sn, about 0.1 eV per atom too far below white tin, the metal (against the real difference in Mehl et al., arXiv:2010.07168). So a metal's formation energy can be about 0.1 eV too high for each Sn atom, as our fit to measured intermetallics also finds, with a wide scatter. That changes its energy above the hull only where elemental Sn is a competing phase."], "structure": {"cell": {"a": 4.176, "c": 13.224}, "sites": [["Rh", "8g", 0, 0.5, 0.1318], ["Ga", "2a", 0, 0, 0], ["Ga", "4e", 0, 0, 0.2481], ["Sn", "2b", 0, 0, 0.5]], "relaxed_in": "r²SCAN", "before_relaxation": {"source": "a calculated one from the Alexandria database", "space_group": "I4/mmm", "cell": {"a": 4.225, "c": 13.352}, "sites": [["Rh", "8g", 0, 0.5, 0.1316], ["Ga", "2a", 0, 0, 0], ["Ga", "4e", 0, 0, 0.2481], ["Sn", "2b", 0, 0, 0.5]]}}, "values": {"formation_energy_eV_per_atom": -0.596, "energy_above_hull_meV_per_atom": 71, "cohesive_energy_eV_per_atom": 4.79, "band_gap_eV": 0.0, "states_at_fermi_level_per_eV_per_atom": 0.31, "unenhanced_sommerfeld_coefficient_mJ_per_K2_per_mol_of_atoms": 0.74, "density_g_per_cm3": 10.65, "volume_Å3_per_atom": 14.41, "magnetic_order": "none", "formation_energy_with_spin_orbit_eV_per_atom": -0.592, "band_gap_with_spin_orbit_eV": 0.0, "states_at_fermi_level_with_spin_orbit_per_eV_per_atom": 0.32, "dimensions_of_bonding": 3, "is_polar": false, "nearest_neighbours_Å": {"Rh–Ga": 2.59, "Rh–Sn": 2.72}, "neighbours": {"Rh": "6 Ga (2 at 2.59, 2 at 2.62 and 2 at 2.72 Å), 2 Sn at 2.72 Å and 5 Rh (4 at 2.95 and 1 at 3.13 Å)", "Ga1": "8 Rh at 2.72 Å and 4 Sn at 2.95 Å", "Ga2": "8 Rh (4 at 2.59 and 4 at 2.62 Å) and 4 Ga at 2.95 Å", "Sn": "8 Rh at 2.72 Å and 4 Ga at 2.95 Å"}, "lowest_mixture_of_other_formulas": [{"formula": "RhGa", "space_group": "Pm-3m", "share_of_atoms": 0.75, "formation_energy_eV_per_atom": -0.727, "structure_is_from": "the Materials Project"}, {"formula": "RhSn", "space_group": "Pnma", "share_of_atoms": 0.25, "formation_energy_eV_per_atom": -0.488, "structure_is_by_analogy": true}], "energy_above_that_mixture_meV_per_atom": 71}, "notes_on_the_results": {"notes": ["The RhSn in the mixture lies 27 meV per atom below a measured form, which is in space group P2_13 (COD 1538742).", "No lower state came from starting with parallel spins."]}, "run_times": {"relaxation_and_ground_state": ["The learned potential PET-MAD, first guess at the structure, which DFT may not use (8 atoms): 10 s on 4 vCPUs (AMD EPYC).", "r²SCAN single point, 5 runs (8 atoms): from 6 s (288 k-points, light settings) to 12 s (800 k-points) on 4 vCPUs (AMD EPYC), summing to 45 s.", "r²SCAN relaxation (8 atoms, 400 k-points, 6 steps): 15 s on 4 vCPUs (AMD EPYC).", "r²SCAN relaxation (8 atoms, 800 k-points, 5 steps): 9 s on 16 vCPUs (Intel Xeon).", "r²SCAN single point with band energies (8 atoms, 400 k-points, bands at 184 k-points): 17 s on 4 vCPUs (AMD EPYC).", "r²SCAN single point with density of states (8 atoms, 147 k-points, 1,176-point k-mesh for the density of states): 10 s on 4 vCPUs (AMD EPYC).", "r²SCAN+SOC single point with density of states (8 atoms, 147 k-points, 1,176-point k-mesh for the density of states): 13 s on 16 vCPUs (AMD EPYC).", "Together these used 12 vCPU-minutes."]}}